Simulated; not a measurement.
{"formula": "LaIr2", "space_group": "Fd-3m", "property": "orbital make-up of the electronic states", "method": {"name": "r²SCAN, with Löwdin's projections of the states", "program": "our DFT code", "known_error": "In our tests on 61 crystals, our DFT code and VASP agreed within 0.05 eV on a centre and 1 point on a share nine times in ten, but another choice of orbitals often changes a share by 10 to 60% of itself, and typically moves a centre by 0.1 eV, or by 0.3 for an early metal's d and 0.7 for a metal's p."}, "notes": ["Our DFT code projects the states on free atoms' orbitals, made orthogonal by Löwdin's method, and our own script averages over energy, so counts and shares are approximate.", "A shell's centre is the mean energy of the middle 80% of its filled states, over all its element's atoms, and its marks are the means around their 10% and 90% points. Its count includes its share of the bonds, so a formally empty shell has one too.", "Energies are from the Fermi level, and states are counted down to −12 eV, or −17 for La 5d. A shell may have gaps between its marks, so its centre is a mean and needn't be a level. Weight in a distant band can pull a mark far out, and the centre too.", "Densities of states are of both spins, and are converged to about 5%, except beside narrow peaks and in dips. Those at the Fermi level are averaged over about 0.1 eV, so beside a steep edge they take in its tail.", "The rest of the states lies in shells that aren't named, such as most elements' outer s, or in no orbital, as between the atoms. Most metals' empty p shells aren't projected on, so their neighbours' counts and shares take in part of that weight.", "The d shell of La is wide enough to take in part of the neighbours' states, so its weight in the filled states and at the Fermi level can be too high.", "The f shell of La is empty in the free atom, so its count is mixed in from other states, and its weight in the filled states and at the Fermi level depends much on the projection.", "These states are calculated without spin–orbit coupling, which would split Ir 5d."], "caution": "The crystal's structure or ground state is in some doubt; see the notes after the results.", "values": {"filled_shells": {"La 5d": {"electrons_per_atom": 2.2, "centre_eV": -3.09, "lower_mark_eV": -5.7, "upper_mark_eV": -0.9}, "La 4f": {"electrons_per_atom": 0.3, "centre_eV": -2.02, "lower_mark_eV": -4.3, "upper_mark_eV": -0.5}, "Ir 5d": {"electrons_per_atom": 7.9, "centre_eV": -2.71, "lower_mark_eV": -4.9, "upper_mark_eV": -0.7}}, "states_at_the_fermi_level_per_eV_per_atom": 0.31, "mean_states_per_eV_per_atom_in_ranges_from_the_fermi_level": {"−1.5 to 0 eV": 1.16, "−0.3 to 0 eV": 0.91, "0 to 0.3 eV": 0.41, "0 to 1.5 eV": 0.57}, "shares_at_the_fermi_level_percent": {"Ir 5d": 72, "La 5d": 17, "La 4f": 3, "the rest": 8}, "states_at_the_fermi_level_per_eV_per_atom_of_its_element": {"La 5d": 0.16, "La 4f": 0.024, "Ir 5d": 0.34}}, "structure": {"origin_choice": 2, "cell": {"a": 7.702}, "sites": [["La", "8a", 0.125, 0.125, 0.125], ["Ir", "16d", 0.5, 0.5, 0.5]], "relaxed_in": "r²SCAN", "starting_structure": "a measured one from the Crystallography Open Database"}, "ground_state": {"method": "r²SCAN", "program": "our DFT code", "energy_above_hull_meV_per_atom": 0, "magnetic_order": "none"}, "notes_on_the_results": {"notes": ["Within 1.5 eV of the Fermi level the density of states, per eV and atom and averaged over about 0.1 eV, is highest (2.29) at −1.05 eV. It stays above half of that from −1.28 to −0.78 eV. Within 1.5 eV of the Fermi level it is lowest (0.31) at +0.05 eV.", "The remaining notes are on the crystal's structure and ground state.", "Spin–orbit coupling takes the ground state's density of states at the Fermi level from 0.31 to 0.56 per eV per atom. So large a change may come from a sharp peak, and is then unreliable."]}, "run_times": {"this_property": ["Our DFT code, r²SCAN single point with density of states (6 atoms, 8×8×8 k-mesh, 15×15×15 k-mesh for the density of states): 10 s on 4 vCPUs (AMD EPYC)."]}}